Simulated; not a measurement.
{"formula": "Li4Al3Ge3O12I", "space_group": "P-43n", "property": "vacancy", "of": {"defect": "I vacancy", "charge": 0}, "method": {"name": "r²SCAN supercell, relaxed in a fixed cell", "program": "dft", "known_error": "In 25 pure metals the vacancy's energy was 0.3 eV from the measured one on average and up to 1.1 eV off, and five vacancies other than O's in compounds with a gap were 0.2 to 1.1 eV too low; no alloy or metallic compound was checked, and of magnetic compounds only two oxides, whose O vacancies were 0.3 and 0.9 eV too high."}, "notes": ["It is in a supercell of 92 atoms that repeats every 12.3 Å.", "In the compound the chemical potential of I is at most its element's, and wherever it is lower, the vacancy costs less by as much.", "This functional tends to spread electrons that may really be localised, with a distortion and a deep level, and no starting structure was made to localise a single one.", "Only the neutral defect was calculated, though in a crystal with a gap a charged one may cost less.", "The values leave out spin–orbit coupling.", "The remaining notes are on the crystal's structure and ground state.", "The gap in r²SCAN is typically 20 to 30% too narrow, by our tests.", "With spin–orbit coupling a gap in r²SCAN is usually too narrow, so it needn't be nearer the real one than the gap without."], "caution": "Some of these results are doubtful; see the notes after them.", "values": {"formation_energy_with_its_atom_put_in_its_element_eV": 3.41, "the_same_with_no_atom_moved_eV": 3.86, "element_as": "solid I₂ (space group Cmce)", "change_of_net_moment_muB": null}, "structure": {"cell": {"a": 8.725}, "sites": [["Li", "8e", 0.1897, 0.1897, 0.1897], ["Al", "6c", 0.25, 0.5, 0], ["Ge", "6d", 0.25, 0, 0.5], ["O", "24i", 0.0926, 0.3602, 0.6404], ["I", "2a", 0, 0, 0]], "relaxed_in": "r²SCAN", "starting_structure": "a calculated one from the Materials Project"}, "ground_state": {"method": "r²SCAN", "program": "dft", "energy_above_hull_meV_per_atom": 0, "magnetic_order": "none"}, "notes_on_the_results": {"notes": ["Relaxing moves the nearest atoms: 4 Li by 0.31 Å outwards.", "It has no moment in this cell, where both spins share an odd number of electrons equally, though a lone vacancy would have at least one unpaired. The crystal's gap in r²SCAN is 3.91 eV, and the vacancy leaves 1.0 electrons in the conduction band or near it. Electrons or holes crowd the band of so small a cell, and an estimate of that, 0.22 eV, has been taken off the energy. Even so, the vacancy's energy can lie 0.5 eV from a lone one's.", "A learned potential (PET-OMat) gave DFT its first guess, and found no other low minimum by pushing the atoms around this vacancy. From the undistorted crystal, DFT reached the same energy.", "The remaining notes are on the crystal's structure and ground state.", "The competing phase LiI in space group P6_3mc has its ions in tetrahedra, and isn't the usual form, which is rock salt.", "The ground state's band edges weren't searched for again with spin–orbit coupling, so its gap with that may be too wide."]}, "run_times": {"this_property": ["The learned potential PET-OMat, relaxations of a supercell with a vacancy (91 atoms, 1 defect position): 60 s on 16 vCPUs (AMD EPYC).", "r²SCAN relaxation in a fixed cell, 3 runs (2×2×2 k-mesh): from 10 s (91 atoms, 3 steps) to 22 s (91 atoms, 6 steps) on 16 vCPUs (AMD EPYC), summing to 46 s.", "r²SCAN single point, 6 runs (91 atoms): from 11 s (2×2×2 k-mesh) to 31 s (2×2×2 k-mesh, spin-polarised) on 16 vCPUs (AMD EPYC), summing to 2.2 min.", "r²SCAN single point, 2 runs (46 atoms): 20 s (16 k-points) and 22 s (32 k-points) on 4 vCPUs (AMD EPYC).", "Together these used 67 vCPU-minutes.", "Its runs, timed or not, include those on the perfect crystal, but not any shared ones behind its element's energy."]}}